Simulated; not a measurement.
{"film": "amorphous Ga–Zn oxide (Ga:Zn = 1:5)", "defect": "two H in an oxygen vacancy", "method": "Plane-wave PAW DFT in VASP 6.6.1, with the potentials In_d, Ga_d_GW, Zn, O and H, at 450 eV, in a periodic amorphous cell of about 72 metal atoms, made self-consistent at the one k-point (¼, ¼, ¼). Each run begins with a rough one in PBEsol, which in a charged cell gives a BRMIX warning, as it starts from neutral atoms. Every run is a single point at a structure that r²SCAN relaxed in our DFT code, in a cell that a learned potential had quenched. A defect's structure is a minimum from a search about one site. It needn't be the lowest there, nor its charge the stable one. The cell has one defect for about 100 O, and a uniform background cancels any charge. Its O are matched to the perfect film's by the least movement, which also names any vacant site, and a distance from the defect is from the nearest of that site and its H. r²SCAN and LAK are meta-GGAs, and HSE06 is a screened hybrid. A shift is a core electron's binding energy, as XPS sees it, less its element's mean in the perfect cell. An initial-state shift has no hole, and is that of the depth of r²SCAN's 1s level, for the metals too. A shift with the hole comes from the cost in total energy of taking an electron from one atom's O 1s, In 3d, Ga 2p or Zn 2p shell and out of the cell, while the valence electrons relax, without spin, and the atoms and the other core electrons are held. That cost less the 1s level's depth is set against its mean over eight O, or two atoms of that metal, drawn at random from the perfect cell, and the difference is added to the initial-state shift. A defect's cell is aligned with the perfect one on the levels of the half of the atoms that lie furthest from the defect. The atoms described are any hydroxyl's O, the nearest metal to any H on metal and, where electrons are trapped, the nearby metal or pair of metals whose spheres gain most s electrons in r²SCAN. Beside an H, those must also match the metals that hold the electrons in our DFT code. If that leaves no O or no metal, the most changed one is added, which is that within 4 Å whose 1s level the defect moves most, up or down. In, Ga and Zn count as bonded to O within 2.65, 2.35 and 2.5 Å, and to H within 2.45, 2.2 and 2.25, and H to O within 1.3. Sites with no such form, which can be most of them, give no value. Two sites that lead to one form count once, and a quantity is over those that have it in all its methods.", "film's_making": "The film is modelled by 7 cubic, periodic and stoichiometric cells of 150 atoms, with no surface and no hydrogen of their own. A learned potential cooled each from a melt, at 30 K/ps from 1,900 to 700 K, at no pressure. Most compositions were cooled more slowly, but those like this one then tend to crystallise. 1 more of this film's cells was dropped for beginning to crystallise. r²SCAN relaxed the cells to zero pressure, though a cube keeps a shear stress of about 1 GPa, and aged them: it put a vacancy (neutral, and +2) or a proton at each O, or a hydride beside each metal atom, relaxed, undid that and relaxed again, and kept any form that was over 0.04 eV lower with no O–O or metal–metal bond. A wider search can still find lower ones. A sputtered or ALD film isn't made so, and its structure may differ.", "known_errors": "An initial-state shift can have the wrong sign beside a defect: in our first 450 or so defects, r²SCAN's hole added 0.4 to 1.0 eV at a hydroxyl, and took 0.3 to 1.0 eV from a metal with trapped electrons, 0.2 ± 0.1 from a hydride's metal and 0.1 ± 0.2 from an O beside a vacancy. Beside a charged defect that was alone, with no free carriers, the shifts would be roughly 0.2 eV higher for each positive charge and lower for each negative one, which can be 100% of them, and that isn't added. The few drawn atoms leave the zero of the shifts with a hole unsure by about 0.04 eV, or 8% of a shift of 0.5 eV. In five defects' cells, a cutoff of 600 eV or four k-points moved r²SCAN's shifts by at most 0.01 eV, or 2% of their mean size. Between gases, such shifts were within about 5% of those of PySCF with all electrons, though each metal had only two or three gases. No larger cell was tried, and no second code has repeated a film.", "lab_check": "Against hydroxyls' measured O 1s shifts in eight crystalline hydroxides and oxyhydroxides, r²SCAN's were 14% (0.16 eV) off on average, mostly too small, which passes our bar of 25%. LAK's and HSE06's were 12% off. In amorphous InGaZnO₄, ZnGa₂O₄ and ZnAl₂O₄, seven separations of O 1s from a metal's line, less the same in that metal's own oxide, were 92% (0.23 eV) off in r²SCAN, which misses that bar, though the sources themselves scatter by 0.1 to 0.3 eV. The shifts of metal–metal bonds in GaSe and InSe had the right sign and were 33% too small, but are too few for a test. No shift at a vacancy or a hydride was checked.", "summary_of": "XPS shifts", "density_g/cm³": 5.27, "cells": 7, "the Ga 2p shift of the nearest metal to an H on metal at charge +2, with the hole, in eV": {"values": 4, "how_many_of_those_are_of_a_form_that": {"leaves a lasting rearrangement of the film": 1}, "mean": {"r²SCAN": 0.3, "LAK": 0.3, "HSE06": 0.32}, "standard_deviation": {"r²SCAN": 0.15, "LAK": 0.14, "HSE06": 0.15}, "least": {"r²SCAN": 0.13, "LAK": 0.14, "HSE06": 0.14}, "most": {"r²SCAN": 0.45, "LAK": 0.44, "HSE06": 0.46}}, "the Ga 2p shift of the nearest metal to an H on metal at charge 0, with the hole, in eV": {"values": 6, "how_many_of_those_are_of_a_form_that": {"leaves a lasting rearrangement of the film": 4, "lies over another that a wider search found at its site": 1}, "mean": {"r²SCAN": 0.07, "LAK": 0.07, "HSE06": 0.08}, "standard_deviation": {"r²SCAN": 0.21, "LAK": 0.21, "HSE06": 0.22}, "least": {"r²SCAN": -0.12, "LAK": -0.13, "HSE06": -0.12}, "most": {"r²SCAN": 0.44, "LAK": 0.42, "HSE06": 0.45}}, "the O 1s shift of a hydroxyl's O at charge +2, with the hole, in eV": {"values": 7, "how_many_of_those_are_of_a_form_that": {"leaves a lasting rearrangement of the film": 1}, "mean": {"r²SCAN": 1.66, "LAK": 1.8, "HSE06": 1.69}, "standard_deviation": {"r²SCAN": 0.37, "LAK": 0.36, "HSE06": 0.38}, "least": {"r²SCAN": 1.11, "LAK": 1.24, "HSE06": 1.12}, "most": {"r²SCAN": 2.13, "LAK": 2.27, "HSE06": 2.19}}, "the O 1s shift of the most changed O within 4 Å at charge 0, with the hole, in eV": {"values": 8, "how_many_of_those_are_of_a_form_that": {"leaves a lasting rearrangement of the film": 5, "lies over another that a wider search found at its site": 1}, "mean": {"r²SCAN": -0.34, "LAK": -0.34, "HSE06": -0.37}, "standard_deviation": {"r²SCAN": 0.55, "LAK": 0.55, "HSE06": 0.58}, "least": {"r²SCAN": -0.91, "LAK": -0.95, "HSE06": -0.99}, "most": {"r²SCAN": 0.62, "LAK": 0.61, "HSE06": 0.65}, "mean_by_the_atom's_neighbours,_or_for_a_hydroxyl's_H_by_its_O's": {"GaZn2 (3 values)": {"r²SCAN": -0.37, "LAK": -0.36, "HSE06": -0.38}, "Zn3 (3 values)": {"r²SCAN": -0.74, "LAK": -0.75, "HSE06": -0.81}}}, "the Zn 2p shift of the nearest metal to an H on metal at charge 0, with the hole, in eV": {"values": 10, "how_many_of_those_are_of_a_form_that": {"leaves a lasting rearrangement of the film": 6, "lies over another that a wider search found at its site": 1}, "mean": {"r²SCAN": 0.3, "LAK": 0.28, "HSE06": 0.29}, "standard_deviation": {"r²SCAN": 0.31, "LAK": 0.32, "HSE06": 0.34}, "least": {"r²SCAN": -0.1, "LAK": -0.12, "HSE06": -0.18}, "most": {"r²SCAN": 0.68, "LAK": 0.66, "HSE06": 0.7}}, "the change from the perfect film in the mean initial-state shift of the O other than a hydroxyl's within 4 Å of the defect at charge +2, in eV": {"values": 7, "how_many_of_those_are_of_a_form_that": {"leaves a lasting rearrangement of the film": 1}, "mean": {"r²SCAN": 0.15}, "standard_deviation": {"r²SCAN": 0.09}, "least": {"r²SCAN": -0.02}, "most": {"r²SCAN": 0.23}}, "the change from the perfect film in the mean initial-state shift of the O within 4 Å of the defect at charge 0, in eV": {"values": 8, "how_many_of_those_are_of_a_form_that": {"leaves a lasting rearrangement of the film": 5, "lies over another that a wider search found at its site": 1}, "mean": {"r²SCAN": -0.04}, "standard_deviation": {"r²SCAN": 0.12}, "least": {"r²SCAN": -0.29}, "most": {"r²SCAN": 0.1}}, "the change from the perfect film in the number of the cell's O other than a hydroxyl's with an initial-state shift of over +0.8 eV at charge +2": {"values": 7, "how_many_of_those_are_of_a_form_that": {"leaves a lasting rearrangement of the film": 1}, "mean": {"r²SCAN": 1.14}, "standard_deviation": {"r²SCAN": 1.07}, "least": {"r²SCAN": 0.0}, "most": {"r²SCAN": 3.0}}, "the change from the perfect film in the number of the cell's O with an initial-state shift of over +0.8 eV at charge 0": {"values": 8, "how_many_of_those_are_of_a_form_that": {"leaves a lasting rearrangement of the film": 5, "lies over another that a wider search found at its site": 1}, "mean": {"r²SCAN": 0.12}, "standard_deviation": {"r²SCAN": 1.46}, "least": {"r²SCAN": -2.0}, "most": {"r²SCAN": 2.0}}}